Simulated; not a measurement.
{"material": "amorphous Lu₀.₈B₀.₂O₁.₅ on GaN", "family": "amorphous insulators on GaN and silicon carbide", "design": {"channel": "GaN", "host": "Lu", "guest": "B", "share": 0.2, "nitrogen": 0}, "what": "one periodic stack of amorphous Lu₀.₈B₀.₂O₁.₅ and GaN(0001), with two interfaces", "formula": "Ga120Lu35B9H18N120O75", "method": "Quenched from the melt with the learned potential PET-MAD, and partly relaxed in r²SCAN with the channel's inner planes held. The barriers use this stack's line-up, HSE06 edges for the channel, and dielectric-dependent PBE0 edges for the vibrating glass. The channel is two mirrored halves, whose backs are capped with hydrogen and face each other across a gap.", "check_against_measurements": {"summary": "Barriers for holes were compared with 18 photoemission values from three groups, mostly of simple oxides on GaN. A change of insulator within one group's values was 0.63 eV off, against 1.03 eV for predicting no change, but among the metal oxides alone it was hardly better than predicting no change. Barriers for electrons failed the same check (1.6 eV off, no better than no change), and oxynitrides, the interface's own dipole and the other properties are unchecked.", "properties": {"barrier for holes": {"bar": "missed, with an error in a change of 0.63 eV, where 0.5 was allowed and predicting no change gives 1.03", "least_change_taken_as_resolved": "0.65 eV"}}, "failed": {"barrier for electrons": "an error in a change of 1.63 eV, against a bar of 0.50 and 1.60 for predicting no change"}}, "known_limit": "Against 12 measured cases on GaN and SiC, ten of this method's conduction edges were within about 0.8 eV, as often high as low. MgO's was about 3 eV too low, and that of an oxide of Al and Ti 1.5 eV too high. So a change in the barrier for electrons between insulators was no better than predicting none.", "caveats": ["By our own rule, a cell is partly crystallised if its cations' strongest Bragg peak is over half a perfect crystal's. Glassy ones have 0.15 to 0.4 of it, and some lie between.", "The hybrid's gaps of these glasses can miss those of real films by about 2 eV either way. Silica's is 9.9 eV against a measured 8.9 (Afanas'ev and Stesmans, 2000), and MgO's barriers on GaN are 2.3 eV for holes and 0.1 for electrons, against a measured 1.2 and 2.8 (Supardan and colleagues, 2019)."], "quench_ps": 13.8, "partly_crystallised": false, "strongest_bragg_peak_of_the_cations": 0.364, "barriers_ev": {"electrons": 1.787, "holes": 1.214}, "r2scan_gap_at_one_k_point_ev": 2.156, "largest_force_left_ev_angstrom": 0.131, "structure_from_learned_potential": {"lattice_angstrom": [[9.567, 5.524, 0.0], [-9.567, 5.524, 0.0], [0.0, 0.0, 45.581]], "sites_fractional": [["Ga", 0.9983, 0.4992, 0.6174], ["Ga", 0.1582, 0.8314, 0.6156], ["Ga", 0.0018, 0.9995, 0.6111], ["Ga", 0.1643, 0.3287, 0.618], ["Ga", 0.3357, 0.6673, 0.6192], ["Ga", 0.3355, 0.169, 0.6176], ["Ga", 0.4969, 0.4968, 0.6158], ["Ga", 0.6691, 0.8389, 0.6142], ["Ga", 0.4991, 0.0016, 0.6073], ["Ga", 0.6625, 0.3283, 0.6158], ["Ga", 0.8326, 0.6718, 0.6143], ["Ga", 0.836, 0.1651, 0.6122], ["N", 0.1684, 0.6667, 0.6039], ["N", 0.3297, 0.9983, 0.602], ["N", 0.1701, 0.1687, 0.6011], ["N", 0.3294, 0.5, 0.6029], ["N", 0.4976, 0.8321, 0.6015], ["N", 0.4999, 0.3318, 0.6009], ["N", 0.6623, 0.6683, 0.602], ["N", 0.8342, 0.9995, 0.5993], ["N", 0.6687, 0.1654, 0.5997], ["N", 0.8304, 0.4995, 0.6026], ["N", 0.9983, 0.8319, 0.5982], ["N", 0.0013, 0.335, 0.6019], ["Ga", 0.1673, 0.6664, 0.5599], ["Ga", 0.3303, 0.0001, 0.5581], ["Ga", 0.1683, 0.1684, 0.5586], ["Ga", 0.3324, 0.4997, 0.5597], ["Ga", 0.499, 0.8306, 0.5578], ["Ga", 0.4998, 0.333, 0.5587], ["Ga", 0.6659, 0.6662, 0.5588], ["Ga", 0.8334, 0.9996, 0.5572], ["Ga", 0.6684, 0.1685, 0.557], ["Ga", 0.8333, 0.5001, 0.5592], ["Ga", 0.9996, 0.8326, 0.557], ["Ga", 0.002, 0.3349, 0.5588], ["N", 0.0, 0.5, 0.5445], ["N", 0.1667, 0.8333, 0.5445], ["N", 0.0, 0.0, 0.5445], ["N", 0.1667, 0.3333, 0.5445], ["N", 0.3333, 0.6667, 0.5445], ["N", 0.3333, 0.1667, 0.5445], ["N", 0.5, 0.5, 0.5445], ["N", 0.6667, 0.8333, 0.5445], ["N", 0.5, 0.0, 0.5445], ["N", 0.6667, 0.3333, 0.5445], ["N", 0.8333, 0.6667, 0.5445], ["N", 0.8333, 0.1667, 0.5445], ["Ga", 0.0, 0.5, 0.5016], ["Ga", 0.1667, 0.8333, 0.5016], ["Ga", 0.0, 0.0, 0.5016], ["Ga", 0.1667, 0.3333, 0.5016], ["Ga", 0.3333, 0.6667, 0.5016], ["Ga", 0.3333, 0.1667, 0.5016], ["Ga", 0.5, 0.5, 0.5016], ["Ga", 0.6667, 0.8333, 0.5016], ["Ga", 0.5, 0.0, 0.5016], ["Ga", 0.6667, 0.3333, 0.5016], ["Ga", 0.8333, 0.6667, 0.5016], ["Ga", 0.8333, 0.1667, 0.5016], ["N", 0.1667, 0.6667, 0.4876], ["N", 0.3333, 1.0, 0.4876], ["N", 0.1667, 0.1667, 0.4876], ["N", 0.3333, 0.5, 0.4876], ["N", 0.5, 0.8333, 0.4876], ["N", 0.5, 0.3333, 0.4876], ["N", 0.6667, 0.6667, 0.4876], ["N", 0.8333, 1.0, 0.4876], ["N", 0.6667, 0.1667, 0.4876], ["N", 0.8333, 0.5, 0.4876], ["N", 0.0, 0.8333, 0.4876], ["N", 1.0, 0.3333, 0.4876], ["Ga", 0.1667, 0.6667, 0.4446], ["Ga", 0.3333, 1.0, 0.4446], ["Ga", 0.1667, 0.1667, 0.4446], ["Ga", 0.3333, 0.5, 0.4446], ["Ga", 0.5, 0.8333, 0.4446], ["Ga", 0.5, 0.3333, 0.4446], ["Ga", 0.6667, 0.6667, 0.4446], ["Ga", 0.8333, 1.0, 0.4446], ["Ga", 0.6667, 0.1667, 0.4446], ["Ga", 0.8333, 0.5, 0.4446], ["Ga", 0.0, 0.8333, 0.4446], ["Ga", 1.0, 0.3333, 0.4446], ["N", 0.0, 0.5, 0.4306], ["N", 0.1667, 0.8333, 0.4306], ["N", 0.0, 0.0, 0.4306], ["N", 0.1667, 0.3333, 0.4306], ["N", 0.3333, 0.6667, 0.4306], ["N", 0.3333, 0.1667, 0.4306], ["N", 0.5, 0.5, 0.4306], ["N", 0.6667, 0.8333, 0.4306], ["N", 0.5, 0.0, 0.4306], ["N", 0.6667, 0.3333, 0.4306], ["N", 0.8333, 0.6667, 0.4306], ["N", 0.8333, 0.1667, 0.4306], ["Ga", 0.0, 0.5, 0.3876], ["Ga", 0.1667, 0.8333, 0.3876], ["Ga", 0.0, 0.0, 0.3876], ["Ga", 0.1667, 0.3333, 0.3876], ["Ga", 0.3333, 0.6667, 0.3876], ["Ga", 0.3333, 0.1667, 0.3876], ["Ga", 0.5, 0.5, 0.3876], ["Ga", 0.6667, 0.8333, 0.3876], ["Ga", 0.5, 0.0, 0.3876], ["Ga", 0.6667, 0.3333, 0.3876], ["Ga", 0.8333, 0.6667, 0.3876], ["Ga", 0.8333, 0.1667, 0.3876], ["N", 0.1667, 0.6667, 0.3736], ["N", 0.3333, 1.0, 0.3736], ["N", 0.1667, 0.1667, 0.3736], ["N", 0.3333, 0.5, 0.3736], ["N", 0.5, 0.8333, 0.3736], ["N", 0.5, 0.3333, 0.3736], ["N", 0.6667, 0.6667, 0.3736], ["N", 0.8333, 1.0, 0.3736], ["N", 0.6667, 0.1667, 0.3736], ["N", 0.8333, 0.5, 0.3736], ["N", 0.0, 0.8333, 0.3736], ["N", 1.0, 0.3333, 0.3736], ["H", 0.3333, 1.0, 0.3512], ["H", 0.1667, 0.1667, 0.3512], ["H", 0.3333, 0.5, 0.3512], ["H", 0.5, 0.8333, 0.3512], ["H", 0.6667, 0.6667, 0.3512], ["H", 0.6667, 0.1667, 0.3512], ["H", 0.8333, 0.5, 0.3512], ["H", 0.0, 0.8333, 0.3512], ["H", 1.0, 0.3333, 0.3512], ["Ga", 0.0039, 0.5111, 0.0016], ["Ga", 0.1724, 0.8387, 0.9997], ["Ga", 0.0026, 0.0032, 0.999], ["Ga", 0.1691, 0.3448, 0.0005], ["Ga", 0.3361, 0.6741, 0.0007], ["Ga", 0.3402, 0.1708, 0.9984], ["Ga", 0.4989, 0.5023, 0.002], ["Ga", 0.6661, 0.8329, 0.998], ["Ga", 0.5036, 0.0035, 0.9995], ["Ga", 0.6726, 0.34, 0.0014], ["Ga", 0.8377, 0.6726, 0.0023], ["Ga", 0.832, 0.1688, 0.9996], ["N", 0.1712, 0.6737, 0.0153], ["N", 0.3371, 0.0056, 0.0138], ["N", 0.1718, 0.1745, 0.0118], ["N", 0.3343, 0.5062, 0.0149], ["N", 0.5046, 0.8387, 0.0141], ["N", 0.5019, 0.3358, 0.0143], ["N", 0.6675, 0.6692, 0.0145], ["N", 0.8351, 0.0027, 0.0131], ["N", 0.6684, 0.1704, 0.0141], ["N", 0.836, 0.5049, 0.0157], ["N", 0.0063, 0.8409, 0.0141], ["N", 0.9995, 0.3378, 0.0136], ["Ga", 0.1676, 0.6679, 0.0575], ["Ga", 0.334, 0.0008, 0.0566], ["Ga", 0.1677, 0.1675, 0.056], ["Ga", 0.3334, 0.501, 0.0574], ["Ga", 0.5012, 0.8343, 0.0567], ["Ga", 0.4999, 0.333, 0.0571], ["Ga", 0.6668, 0.6676, 0.0571], ["Ga", 0.8333, 0.9999, 0.0562], ["Ga", 0.6668, 0.1667, 0.0569], ["Ga", 0.8336, 0.5003, 0.0578], ["Ga", 0.0015, 0.8348, 0.0569], ["Ga", 0.9996, 0.3335, 0.0568], ["N", 0.0, 0.5, 0.071], ["N", 0.1667, 0.8333, 0.071], ["N", 0.0, 0.0, 0.071], ["N", 0.1667, 0.3333, 0.071], ["N", 0.3333, 0.6667, 0.071], ["N", 0.3333, 0.1667, 0.071], ["N", 0.5, 0.5, 0.071], ["N", 0.6667, 0.8333, 0.071], ["N", 0.5, 0.0, 0.071], ["N", 0.6667, 0.3333, 0.071], ["N", 0.8333, 0.6667, 0.071], ["N", 0.8333, 0.1667, 0.071], ["Ga", 0.0, 0.5, 0.114], ["Ga", 0.1667, 0.8333, 0.114], ["Ga", 0.0, 0.0, 0.114], ["Ga", 0.1667, 0.3333, 0.114], ["Ga", 0.3333, 0.6667, 0.114], ["Ga", 0.3333, 0.1667, 0.114], ["Ga", 0.5, 0.5, 0.114], ["Ga", 0.6667, 0.8333, 0.114], ["Ga", 0.5, 0.0, 0.114], ["Ga", 0.6667, 0.3333, 0.114], ["Ga", 0.8333, 0.6667, 0.114], ["Ga", 0.8333, 0.1667, 0.114], ["N", 0.1667, 0.6667, 0.128], ["N", 0.3333, 1.0, 0.128], ["N", 0.1667, 0.1667, 0.128], ["N", 0.3333, 0.5, 0.128], ["N", 0.5, 0.8333, 0.128], ["N", 0.5, 0.3333, 0.128], ["N", 0.6667, 0.6667, 0.128], ["N", 0.8333, 1.0, 0.128], ["N", 0.6667, 0.1667, 0.128], ["N", 0.8333, 0.5, 0.128], ["N", 0.0, 0.8333, 0.128], ["N", 1.0, 0.3333, 0.128], ["Ga", 0.1667, 0.6667, 0.1709], ["Ga", 0.3333, 1.0, 0.1709], ["Ga", 0.1667, 0.1667, 0.1709], ["Ga", 0.3333, 0.5, 0.1709], ["Ga", 0.5, 0.8333, 0.1709], ["Ga", 0.5, 0.3333, 0.1709], ["Ga", 0.6667, 0.6667, 0.1709], ["Ga", 0.8333, 1.0, 0.1709], ["Ga", 0.6667, 0.1667, 0.1709], ["Ga", 0.8333, 0.5, 0.1709], ["Ga", 0.0, 0.8333, 0.1709], ["Ga", 1.0, 0.3333, 0.1709], ["N", 0.0, 0.5, 0.185], ["N", 0.1667, 0.8333, 0.185], ["N", 0.0, 0.0, 0.185], ["N", 0.1667, 0.3333, 0.185], ["N", 0.3333, 0.6667, 0.185], ["N", 0.3333, 0.1667, 0.185], ["N", 0.5, 0.5, 0.185], ["N", 0.6667, 0.8333, 0.185], ["N", 0.5, 0.0, 0.185], ["N", 0.6667, 0.3333, 0.185], ["N", 0.8333, 0.6667, 0.185], ["N", 0.8333, 0.1667, 0.185], ["Ga", 0.0, 0.5, 0.2279], ["Ga", 0.1667, 0.8333, 0.2279], ["Ga", 0.0, 0.0, 0.2279], ["Ga", 0.1667, 0.3333, 0.2279], ["Ga", 0.3333, 0.6667, 0.2279], ["Ga", 0.3333, 0.1667, 0.2279], ["Ga", 0.5, 0.5, 0.2279], ["Ga", 0.6667, 0.8333, 0.2279], ["Ga", 0.5, 0.0, 0.2279], ["Ga", 0.6667, 0.3333, 0.2279], ["Ga", 0.8333, 0.6667, 0.2279], ["Ga", 0.8333, 0.1667, 0.2279], ["N", 0.1667, 0.6667, 0.242], ["N", 0.3333, 1.0, 0.242], ["N", 0.1667, 0.1667, 0.242], ["N", 0.3333, 0.5, 0.242], ["N", 0.5, 0.8333, 0.242], ["N", 0.5, 0.3333, 0.242], ["N", 0.6667, 0.6667, 0.242], ["N", 0.8333, 1.0, 0.242], ["N", 0.6667, 0.1667, 0.242], ["N", 0.8333, 0.5, 0.242], ["N", 0.0, 0.8333, 0.242], ["N", 1.0, 0.3333, 0.242], ["H", 0.3333, 1.0, 0.2643], ["H", 0.1667, 0.1667, 0.2643], ["H", 0.3333, 0.5, 0.2643], ["H", 0.5, 0.8333, 0.2643], ["H", 0.6667, 0.6667, 0.2643], ["H", 0.6667, 0.1667, 0.2643], ["H", 0.8333, 0.5, 0.2643], ["H", 0.0, 0.8333, 0.2643], ["H", 1.0, 0.3333, 0.2643], ["Lu", 0.7975, 0.4995, 0.8744], ["Lu", 0.009, 0.6942, 0.9346], ["O", 0.32, 0.2981, 0.7044], ["O", 0.5252, 0.5248, 0.7098], ["O", 0.9337, 0.8775, 0.7734], ["O", 0.7641, 0.9459, 0.7623], ["Lu", 0.2991, 0.1806, 0.8124], ["O", 0.6738, 0.8303, 0.9582], ["O", 0.9428, 0.8407, 0.8444], ["O", 0.4868, 0.4963, 0.9613], ["O", 0.9915, 0.8572, 0.6935], ["O", 0.9663, 0.5073, 0.9044], ["Lu", 0.1308, 0.6238, 0.8717], ["Lu", 0.8318, 0.9965, 0.9363], ["Lu", 0.4699, 0.403, 0.8735], ["O", 0.3009, 0.0506, 0.7797], ["O", 0.0097, 0.1969, 0.9138], ["O", 0.6629, 0.5416, 0.8504], ["B", 0.7755, 0.0246, 0.6675], ["Lu", 0.788, 0.4745, 0.7403], ["O", 0.9666, 0.5867, 0.8398], ["Lu", 0.5218, 0.8357, 0.6901], ["O", 0.4968, 0.052, 0.8272], ["Lu", 0.6637, 0.1127, 0.862], ["O", 0.675, 0.9018, 0.6536], ["O", 0.3084, 0.9772, 0.7184], ["Lu", 0.0837, 0.253, 0.8709], ["Lu", 0.716, 0.1242, 0.7511], ["B", 0.8137, 0.8785, 0.7809], ["O", 0.075, 0.0707, 0.7275], ["Lu", 0.3576, 0.3899, 0.7474], ["O", 0.5729, 0.632, 0.9009], ["Lu", 0.6051, 0.5554, 0.8073], ["O", 0.3724, 0.8028, 0.7299], ["O", 0.1805, 0.822, 0.8986], ["O", 0.7572, 0.6697, 0.7304], ["O", 0.1376, 0.4463, 0.8519], ["O", 0.4978, 0.0437, 0.8974], ["O", 0.3056, 0.7823, 0.8458], ["Lu", 0.5125, 0.7686, 0.7636], ["O", 0.0109, 0.0195, 0.9579], ["O", 0.777, 0.8637, 0.8946], ["O", 0.4216, 0.5305, 0.8368], ["O", 0.0783, 0.0876, 0.8421], ["B", 0.4043, 0.9413, 0.7233], ["O", 0.3394, 0.1629, 0.6572], ["O", 0.8298, 0.2994, 0.7259], ["O", 0.3198, 0.6825, 0.7872], ["O", 0.1743, 0.3718, 0.9584], ["O", 0.8367, 0.1501, 0.6533], ["Lu", 0.4461, 0.705, 0.8623], ["B", 0.7195, 0.7231, 0.8997], ["O", 0.6758, 0.3538, 0.9608], ["Lu", 0.3701, 0.5491, 0.9327], ["O", 0.9778, 0.4865, 0.6578], ["O", 0.7431, 0.3194, 0.8513], ["Lu", 0.3264, 0.9804, 0.8681], ["Lu", 0.3124, 0.8701, 0.8015], ["Lu", 0.8661, 0.9056, 0.7226], ["O", 0.6086, 0.7598, 0.7201], ["O", 0.2615, 0.5051, 0.7278], ["Lu", 0.1502, 0.9464, 0.7483], ["Lu", 0.8115, 0.9365, 0.8487], ["O", 0.1053, 0.8268, 0.6538], ["Lu", 0.1851, 0.2039, 0.9384], ["O", 0.3732, 0.6826, 0.66], ["Lu", 0.8428, 0.3832, 0.8101], ["O", 0.0016, 0.6112, 0.7265], ["B", 0.565, 0.3069, 0.7721], ["B", 0.6298, 0.6421, 0.7208], ["O", 0.2905, 0.3573, 0.9022], ["Lu", 0.1617, 0.1274, 0.6828], ["Lu", 0.5183, 0.3425, 0.6831], ["O", 0.0359, 0.4486, 0.7862], ["O", 0.1844, 0.8357, 0.9592], ["Lu", 0.5273, 0.188, 0.9351], ["O", 0.5484, 0.0236, 0.7167], ["O", 0.847, 0.6717, 0.9623], ["O", 0.6032, 0.3734, 0.9043], ["O", 0.486, 0.4766, 0.6551], ["O", 0.8546, 0.724, 0.6533], ["O", 0.7304, 0.1326, 0.808], ["Lu", 0.8141, 0.3098, 0.6801], ["O", 0.3634, 0.1932, 0.8584], ["O", 0.8068, 0.669, 0.9055], ["Lu", 0.1542, 0.597, 0.7512], ["O", 0.3439, 0.685, 0.9605], ["O", 0.509, 0.3293, 0.7971], ["O", 0.35, 0.1768, 0.9564], ["O", 0.1235, 0.7668, 0.7768], ["O", 0.8313, 0.1735, 0.9584], ["O", 0.3232, 0.6681, 0.9007], ["Lu", 0.3196, 0.4778, 0.6832], ["Lu", 0.6654, 0.5236, 0.9407], ["O", 0.5287, 0.9687, 0.7816], ["O", 0.6368, 0.2693, 0.6539], ["O", 0.7826, 0.0176, 0.697], ["O", 0.7516, 0.4607, 0.6941], ["O", 0.7935, 0.5438, 0.7889], ["O", 0.6082, 0.8956, 0.8514], ["O", 0.7327, 0.8022, 0.8042], ["O", 0.997, 0.9815, 0.6512], ["O", 0.8662, 0.1367, 0.8627], ["O", 0.1767, 0.9425, 0.8307], ["B", 0.589, 0.0545, 0.8061], ["O", 0.4985, 0.5781, 0.7708], ["Lu", 0.3487, 0.8418, 0.9332], ["Lu", 0.9803, 0.3592, 0.9374], ["Lu", 0.9601, 0.7242, 0.8067], ["O", 0.2416, 0.3121, 0.7894], ["O", 0.011, 0.5316, 0.9616], ["Lu", 0.9556, 0.6394, 0.6838], ["Lu", 0.2271, 0.4771, 0.8087], ["B", 0.0671, 0.9584, 0.8406], ["O", 0.1595, 0.3079, 0.6583], ["B", 0.9865, 0.8532, 0.6616], ["O", 0.5004, 0.0112, 0.9591], ["O", 0.5391, 0.34, 0.745], ["O", 0.6744, 0.2784, 0.7736]]}, "structure_after_r2scan": {"lattice_angstrom": [[9.567, 5.524, 0.0], [-9.567, 5.524, 0.0], [0.0, 0.0, 45.581]], "sites_fractional": [["Ga", 0.9963, 0.4958, 0.6177], ["Ga", 0.1565, 0.8279, 0.6158], ["Ga", 0.9999, 0.9957, 0.6115], ["Ga", 0.1624, 0.325, 0.6182], ["Ga", 0.334, 0.6636, 0.6193], ["Ga", 0.3332, 0.1651, 0.6176], ["Ga", 0.4952, 0.4936, 0.6161], ["Ga", 0.6679, 0.8353, 0.6143], ["Ga", 0.4983, 0.9998, 0.6082], ["Ga", 0.6606, 0.3241, 0.6159], ["Ga", 0.8306, 0.6681, 0.6144], ["Ga", 0.834, 0.1619, 0.6124], ["N", 0.1666, 0.6633, 0.6039], ["N", 0.3282, 0.9948, 0.602], ["N", 0.168, 0.1652, 0.6012], ["N", 0.3278, 0.4967, 0.6029], ["N", 0.4967, 0.83, 0.6018], ["N", 0.4983, 0.3287, 0.6011], ["N", 0.6606, 0.6651, 0.6019], ["N", 0.8329, 0.9968, 0.5994], ["N", 0.6677, 0.1628, 0.5996], ["N", 0.8289, 0.4964, 0.6027], ["N", 0.9967, 0.8288, 0.5983], ["N", 0.9996, 0.3319, 0.6021], ["Ga", 0.1669, 0.6659, 0.5601], ["Ga", 0.3304, 0.9998, 0.5584], ["Ga", 0.1679, 0.168, 0.5588], ["Ga", 0.332, 0.4993, 0.5599], ["Ga", 0.4988, 0.8307, 0.5582], ["Ga", 0.4997, 0.3328, 0.5589], ["Ga", 0.6657, 0.6658, 0.5588], ["Ga", 0.8335, 0.9996, 0.5574], ["Ga", 0.6682, 0.1681, 0.5571], ["Ga", 0.8331, 0.4997, 0.5595], ["Ga", 0.9996, 0.8326, 0.5571], ["Ga", 0.0018, 0.3345, 0.5592], ["N", 0.0, 0.5, 0.5445], ["N", 0.1667, 0.8333, 0.5445], ["N", 0.0, 0.0, 0.5445], ["N", 0.1667, 0.3333, 0.5445], ["N", 0.3333, 0.6667, 0.5445], ["N", 0.3333, 0.1667, 0.5445], ["N", 0.5, 0.5, 0.5445], ["N", 0.6667, 0.8333, 0.5445], ["N", 0.5, 0.0, 0.5445], ["N", 0.6667, 0.3333, 0.5445], ["N", 0.8333, 0.6667, 0.5445], ["N", 0.8333, 0.1667, 0.5445], ["Ga", 0.0, 0.5, 0.5016], ["Ga", 0.1667, 0.8333, 0.5016], ["Ga", 0.0, 0.0, 0.5016], ["Ga", 0.1667, 0.3333, 0.5016], ["Ga", 0.3333, 0.6667, 0.5016], ["Ga", 0.3333, 0.1667, 0.5016], ["Ga", 0.5, 0.5, 0.5016], ["Ga", 0.6667, 0.8333, 0.5016], ["Ga", 0.5, 0.0, 0.5016], ["Ga", 0.6667, 0.3333, 0.5016], ["Ga", 0.8333, 0.6667, 0.5016], ["Ga", 0.8333, 0.1667, 0.5016], ["N", 0.1667, 0.6667, 0.4876], ["N", 0.3333, 1.0, 0.4876], ["N", 0.1667, 0.1667, 0.4876], ["N", 0.3333, 0.5, 0.4876], ["N", 0.5, 0.8333, 0.4876], ["N", 0.5, 0.3333, 0.4876], ["N", 0.6667, 0.6667, 0.4876], ["N", 0.8333, 1.0, 0.4876], ["N", 0.6667, 0.1667, 0.4876], ["N", 0.8333, 0.5, 0.4876], ["N", 0.0, 0.8333, 0.4876], ["N", 1.0, 0.3333, 0.4876], ["Ga", 0.1667, 0.6667, 0.4446], ["Ga", 0.3333, 1.0, 0.4446], ["Ga", 0.1667, 0.1667, 0.4446], ["Ga", 0.3333, 0.5, 0.4446], ["Ga", 0.5, 0.8333, 0.4446], ["Ga", 0.5, 0.3333, 0.4446], ["Ga", 0.6667, 0.6667, 0.4446], ["Ga", 0.8333, 1.0, 0.4446], ["Ga", 0.6667, 0.1667, 0.4446], ["Ga", 0.8333, 0.5, 0.4446], ["Ga", 0.0, 0.8333, 0.4446], ["Ga", 1.0, 0.3333, 0.4446], ["N", 0.0, 0.5, 0.4306], ["N", 0.1667, 0.8333, 0.4306], ["N", 0.0, 0.0, 0.4306], ["N", 0.1667, 0.3333, 0.4306], ["N", 0.3333, 0.6667, 0.4306], ["N", 0.3333, 0.1667, 0.4306], ["N", 0.5, 0.5, 0.4306], ["N", 0.6667, 0.8333, 0.4306], ["N", 0.5, 0.0, 0.4306], ["N", 0.6667, 0.3333, 0.4306], ["N", 0.8333, 0.6667, 0.4306], ["N", 0.8333, 0.1667, 0.4306], ["Ga", 0.0, 0.5, 0.3876], ["Ga", 0.1667, 0.8333, 0.3876], ["Ga", 0.0, 0.0, 0.3876], ["Ga", 0.1667, 0.3333, 0.3876], ["Ga", 0.3333, 0.6667, 0.3876], ["Ga", 0.3333, 0.1667, 0.3876], ["Ga", 0.5, 0.5, 0.3876], ["Ga", 0.6667, 0.8333, 0.3876], ["Ga", 0.5, 0.0, 0.3876], ["Ga", 0.6667, 0.3333, 0.3876], ["Ga", 0.8333, 0.6667, 0.3876], ["Ga", 0.8333, 0.1667, 0.3876], ["N", 0.1667, 0.6667, 0.3736], ["N", 0.3333, 1.0, 0.3736], ["N", 0.1667, 0.1667, 0.3736], ["N", 0.3333, 0.5, 0.3736], ["N", 0.5, 0.8333, 0.3736], ["N", 0.5, 0.3333, 0.3736], ["N", 0.6667, 0.6667, 0.3736], ["N", 0.8333, 1.0, 0.3736], ["N", 0.6667, 0.1667, 0.3736], ["N", 0.8333, 0.5, 0.3736], ["N", 0.0, 0.8333, 0.3736], ["N", 1.0, 0.3333, 0.3736], ["H", 0.3333, 1.0, 0.3512], ["H", 0.1667, 0.1667, 0.3512], ["H", 0.3333, 0.5, 0.3512], ["H", 0.5, 0.8333, 0.3512], ["H", 0.6667, 0.6667, 0.3512], ["H", 0.6667, 0.1667, 0.3512], ["H", 0.8333, 0.5, 0.3512], ["H", 0.0, 0.8333, 0.3512], ["H", 1.0, 0.3333, 0.3512], ["Ga", 0.0033, 0.5091, 0.0018], ["Ga", 0.1719, 0.8371, 0.9995], ["Ga", 0.002, 0.0023, 0.9992], ["Ga", 0.1694, 0.3439, 0.0006], ["Ga", 0.3362, 0.6725, 0.0007], ["Ga", 0.3403, 0.1697, 0.9987], ["Ga", 0.4996, 0.5016, 0.0023], ["Ga", 0.6664, 0.8326, 0.9983], ["Ga", 0.5026, 0.0012, 0.9998], ["Ga", 0.6722, 0.3377, 0.0016], ["Ga", 0.8374, 0.6713, 0.002], ["Ga", 0.8315, 0.167, 0.9995], ["N", 0.1711, 0.6724, 0.0152], ["N", 0.3363, 0.0039, 0.0139], ["N", 0.1719, 0.1736, 0.012], ["N", 0.3347, 0.5051, 0.015], ["N", 0.504, 0.8371, 0.0143], ["N", 0.5021, 0.3348, 0.0146], ["N", 0.6682, 0.6688, 0.0146], ["N", 0.8355, 0.0023, 0.0134], ["N", 0.6681, 0.1684, 0.0142], ["N", 0.8357, 0.5037, 0.0158], ["N", 0.0061, 0.8396, 0.014], ["N", 0.9994, 0.3361, 0.0136], ["Ga", 0.1677, 0.6679, 0.0573], ["Ga", 0.3337, 0.0004, 0.0565], ["Ga", 0.1676, 0.1675, 0.056], ["Ga", 0.3334, 0.501, 0.0574], ["Ga", 0.501, 0.8341, 0.0567], ["Ga", 0.4999, 0.333, 0.0571], ["Ga", 0.667, 0.6677, 0.057], ["Ga", 0.8333, 1.0, 0.0562], ["Ga", 0.6667, 0.1664, 0.0569], ["Ga", 0.8335, 0.5004, 0.0577], ["Ga", 0.0015, 0.8346, 0.0568], ["Ga", 0.9994, 0.3333, 0.0567], ["N", 0.0, 0.5, 0.071], ["N", 0.1667, 0.8333, 0.071], ["N", 0.0, 0.0, 0.071], ["N", 0.1667, 0.3333, 0.071], ["N", 0.3333, 0.6667, 0.071], ["N", 0.3333, 0.1667, 0.071], ["N", 0.5, 0.5, 0.071], ["N", 0.6667, 0.8333, 0.071], ["N", 0.5, 0.0, 0.071], ["N", 0.6667, 0.3333, 0.071], ["N", 0.8333, 0.6667, 0.071], ["N", 0.8333, 0.1667, 0.071], ["Ga", 0.0, 0.5, 0.114], ["Ga", 0.1667, 0.8333, 0.114], ["Ga", 0.0, 0.0, 0.114], ["Ga", 0.1667, 0.3333, 0.114], ["Ga", 0.3333, 0.6667, 0.114], ["Ga", 0.3333, 0.1667, 0.114], ["Ga", 0.5, 0.5, 0.114], ["Ga", 0.6667, 0.8333, 0.114], ["Ga", 0.5, 0.0, 0.114], ["Ga", 0.6667, 0.3333, 0.114], ["Ga", 0.8333, 0.6667, 0.114], ["Ga", 0.8333, 0.1667, 0.114], ["N", 0.1667, 0.6667, 0.128], ["N", 0.3333, 1.0, 0.128], ["N", 0.1667, 0.1667, 0.128], ["N", 0.3333, 0.5, 0.128], ["N", 0.5, 0.8333, 0.128], ["N", 0.5, 0.3333, 0.128], ["N", 0.6667, 0.6667, 0.128], ["N", 0.8333, 1.0, 0.128], ["N", 0.6667, 0.1667, 0.128], ["N", 0.8333, 0.5, 0.128], ["N", 0.0, 0.8333, 0.128], ["N", 1.0, 0.3333, 0.128], ["Ga", 0.1667, 0.6667, 0.1709], ["Ga", 0.3333, 1.0, 0.1709], ["Ga", 0.1667, 0.1667, 0.1709], ["Ga", 0.3333, 0.5, 0.1709], ["Ga", 0.5, 0.8333, 0.1709], ["Ga", 0.5, 0.3333, 0.1709], ["Ga", 0.6667, 0.6667, 0.1709], ["Ga", 0.8333, 1.0, 0.1709], ["Ga", 0.6667, 0.1667, 0.1709], ["Ga", 0.8333, 0.5, 0.1709], ["Ga", 0.0, 0.8333, 0.1709], ["Ga", 1.0, 0.3333, 0.1709], ["N", 0.0, 0.5, 0.185], ["N", 0.1667, 0.8333, 0.185], ["N", 0.0, 0.0, 0.185], ["N", 0.1667, 0.3333, 0.185], ["N", 0.3333, 0.6667, 0.185], ["N", 0.3333, 0.1667, 0.185], ["N", 0.5, 0.5, 0.185], ["N", 0.6667, 0.8333, 0.185], ["N", 0.5, 0.0, 0.185], ["N", 0.6667, 0.3333, 0.185], ["N", 0.8333, 0.6667, 0.185], ["N", 0.8333, 0.1667, 0.185], ["Ga", 0.0, 0.5, 0.2279], ["Ga", 0.1667, 0.8333, 0.2279], ["Ga", 0.0, 0.0, 0.2279], ["Ga", 0.1667, 0.3333, 0.2279], ["Ga", 0.3333, 0.6667, 0.2279], ["Ga", 0.3333, 0.1667, 0.2279], ["Ga", 0.5, 0.5, 0.2279], ["Ga", 0.6667, 0.8333, 0.2279], ["Ga", 0.5, 0.0, 0.2279], ["Ga", 0.6667, 0.3333, 0.2279], ["Ga", 0.8333, 0.6667, 0.2279], ["Ga", 0.8333, 0.1667, 0.2279], ["N", 0.1667, 0.6667, 0.242], ["N", 0.3333, 1.0, 0.242], ["N", 0.1667, 0.1667, 0.242], ["N", 0.3333, 0.5, 0.242], ["N", 0.5, 0.8333, 0.242], ["N", 0.5, 0.3333, 0.242], ["N", 0.6667, 0.6667, 0.242], ["N", 0.8333, 1.0, 0.242], ["N", 0.6667, 0.1667, 0.242], ["N", 0.8333, 0.5, 0.242], ["N", 0.0, 0.8333, 0.242], ["N", 1.0, 0.3333, 0.242], ["H", 0.3333, 1.0, 0.2643], ["H", 0.1667, 0.1667, 0.2643], ["H", 0.3333, 0.5, 0.2643], ["H", 0.5, 0.8333, 0.2643], ["H", 0.6667, 0.6667, 0.2643], ["H", 0.6667, 0.1667, 0.2643], ["H", 0.8333, 0.5, 0.2643], ["H", 0.0, 0.8333, 0.2643], ["H", 1.0, 0.3333, 0.2643], ["Lu", 0.7942, 0.4884, 0.8744], ["Lu", 0.0069, 0.6864, 0.9344], ["O", 0.3144, 0.2881, 0.7043], ["O", 0.5167, 0.5126, 0.7105], ["O", 0.9291, 0.8664, 0.7732], ["O", 0.7541, 0.9292, 0.7632], ["Lu", 0.2949, 0.1689, 0.813], ["O", 0.6751, 0.8338, 0.9588], ["O", 0.9418, 0.8273, 0.8458], ["O", 0.4879, 0.4944, 0.9619], ["O", 0.9854, 0.848, 0.6937], ["O", 0.9656, 0.5015, 0.9044], ["Lu", 0.1271, 0.6136, 0.871], ["Lu", 0.8308, 0.9938, 0.9356], ["Lu", 0.4652, 0.3921, 0.8738], ["O", 0.296, 0.0405, 0.78], ["O", 0.0099, 0.1927, 0.9138], ["O", 0.6593, 0.5318, 0.8508], ["B", 0.7743, 0.0173, 0.6675], ["Lu", 0.7762, 0.4621, 0.7408], ["O", 0.9614, 0.5747, 0.8396], ["Lu", 0.5195, 0.8311, 0.6895], ["O", 0.4936, 0.0396, 0.8279], ["Lu", 0.6619, 0.0997, 0.8622], ["O", 0.6749, 0.8934, 0.6538], ["O", 0.3025, 0.965, 0.7188], ["Lu", 0.0831, 0.243, 0.8705], ["Lu", 0.7096, 0.1124, 0.7519], ["B", 0.8083, 0.8646, 0.7812], ["O", 0.0696, 0.0602, 0.728], ["Lu", 0.3479, 0.3758, 0.7478], ["O", 0.5747, 0.624, 0.9025], ["Lu", 0.599, 0.5442, 0.8078], ["O", 0.3624, 0.7869, 0.7291], ["O", 0.18, 0.8129, 0.8986], ["O", 0.7498, 0.659, 0.7303], ["O", 0.1369, 0.4374, 0.8519], ["O", 0.4969, 0.0318, 0.8979], ["O", 0.3035, 0.7719, 0.8459], ["Lu", 0.502, 0.7552, 0.7624], ["O", 0.009, 0.0193, 0.9584], ["O", 0.7776, 0.8553, 0.8951], ["O", 0.4176, 0.5184, 0.8372], ["O", 0.0752, 0.0746, 0.8428], ["B", 0.3963, 0.926, 0.7235], ["O", 0.3361, 0.1552, 0.6571], ["O", 0.8183, 0.288, 0.7265], ["O", 0.3117, 0.6711, 0.7869], ["O", 0.1747, 0.3692, 0.9589], ["O", 0.8313, 0.1431, 0.6533], ["Lu", 0.4421, 0.6943, 0.8621], ["B", 0.7208, 0.7148, 0.9002], ["O", 0.6721, 0.3462, 0.9612], ["Lu", 0.3712, 0.5448, 0.9326], ["O", 0.9733, 0.4799, 0.658], ["O", 0.7442, 0.3075, 0.8519], ["Lu", 0.3253, 0.9692, 0.8682], ["Lu", 0.3063, 0.8577, 0.8017], ["Lu", 0.8601, 0.8955, 0.723], ["O", 0.6023, 0.7492, 0.7191], ["O", 0.2524, 0.4913, 0.7285], ["Lu", 0.1452, 0.9358, 0.7489], ["Lu", 0.8111, 0.9239, 0.8489], ["O", 0.0996, 0.8188, 0.6539], ["Lu", 0.1849, 0.2017, 0.9387], ["O", 0.3688, 0.6763, 0.6601], ["Lu", 0.8382, 0.3722, 0.81], ["O", 0.9902, 0.5975, 0.727], ["B", 0.5573, 0.2941, 0.7733], ["B", 0.6232, 0.6317, 0.7202], ["O", 0.2888, 0.3528, 0.9024], ["Lu", 0.1567, 0.1159, 0.6831], ["Lu", 0.5132, 0.335, 0.6828], ["O", 0.0313, 0.4354, 0.7866], ["O", 0.182, 0.8294, 0.9592], ["Lu", 0.5244, 0.181, 0.9351], ["O", 0.5419, 0.0094, 0.718], ["O", 0.8448, 0.666, 0.9623], ["O", 0.6006, 0.3641, 0.9044], ["O", 0.4806, 0.4699, 0.6552], ["O", 0.8481, 0.7158, 0.6533], ["O", 0.7256, 0.1197, 0.8079], ["Lu", 0.8096, 0.3021, 0.6805], ["O", 0.3563, 0.1812, 0.8597], ["O", 0.8079, 0.6604, 0.9054], ["Lu", 0.1444, 0.5836, 0.7513], ["O", 0.3432, 0.6795, 0.9606], ["O", 0.5054, 0.3174, 0.7989], ["O", 0.3495, 0.1741, 0.957], ["O", 0.1164, 0.7547, 0.777], ["O", 0.8313, 0.1716, 0.9584], ["O", 0.3215, 0.661, 0.9008], ["Lu", 0.3141, 0.4699, 0.6838], ["Lu", 0.6629, 0.5165, 0.9406], ["O", 0.5216, 0.9547, 0.782], ["O", 0.6321, 0.2602, 0.6537], ["O", 0.7816, 0.0111, 0.6971], ["O", 0.7446, 0.4514, 0.6941], ["O", 0.787, 0.5309, 0.7892], ["O", 0.6072, 0.8828, 0.8515], ["O", 0.7353, 0.7892, 0.8054], ["O", 0.9917, 0.9739, 0.6513], ["O", 0.8645, 0.1239, 0.8636], ["O", 0.1753, 0.9315, 0.8312], ["B", 0.5836, 0.0411, 0.8063], ["O", 0.4855, 0.5655, 0.772], ["Lu", 0.3472, 0.8355, 0.933], ["Lu", 0.9814, 0.356, 0.9372], ["Lu", 0.9521, 0.7129, 0.8067], ["O", 0.2344, 0.2975, 0.7901], ["O", 0.0095, 0.526, 0.9619], ["Lu", 0.9489, 0.6316, 0.6843], ["Lu", 0.2255, 0.4672, 0.8085], ["B", 0.0651, 0.9454, 0.8413], ["O", 0.1568, 0.3011, 0.6583], ["B", 0.9805, 0.8446, 0.6617], ["O", 0.4966, 0.0052, 0.9595], ["O", 0.5292, 0.3293, 0.7466], ["O", 0.6661, 0.2649, 0.7741]]}, "definitions": "The barrier for holes is the channel's valence edge less the insulator's, and that for electrons is the insulator's conduction edge less the channel's. By our own rule, the glass's valence edge passes over one filled level for every 20 anions, which in oxides usually puts it 0.2 to 0.7 eV under the highest, and with nitrogen can put it further. Its conduction edge passes over up to as many empty levels that are spread over fewer than ten atoms.", "run_times": ["r²SCAN and HSE06 on the channel's crystal (4 atoms): 11 s on 16 vCPUs (Intel Xeon).", "melt, quench and vibrations of the glass with PET-MAD, 6 runs (100 atoms): 1,889 to 2,321 s each on 4 vCPUs (AMD EPYC).", "r²SCAN relaxation of the glass in the DFT code, 6 runs (100 atoms): 210 to 1,220 s each on 16 vCPUs (AMD EPYC, Intel Xeon).", "levels of the glass in the DFT code, once with HSE06 and twice with dielectric-dependent PBE0, 6 runs (100 atoms): 489 to 1,561 s each on 16 vCPUs (Intel Xeon).", "melt and quench of the insulator on the channel with PET-MAD, 10 runs (287 atoms): 916 to 2,690 s each on 16 vCPUs (AMD EPYC, Intel Xeon).", "r²SCAN relaxation of the stack in the DFT code, 10 runs (377 atoms): 403 to 1,045 s each on 16 vCPUs (Intel Xeon)."]}